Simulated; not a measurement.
{"step": "Si• + H₂O → Si–OH + H", "site": "a dangling bond on Si, backed by two Si and one O", "place": "0.7 Å into the Si from interface 1, the upper (001) face of Si under HfSiO₄", "stack": "HfSiO₄ on Si(001)", "series": ["a molecule that passivates one dangling bond and frees an H atom (at H108, a dangling bond on Si, backed by two Si and one O) in a stack of HfSiO₄ on Si(001), by the molecule", "the step X• + H₂O → X–OH + H (X is the site's own atom), at the dangling bonds in a stack of HfSiO₄ on Si(001)"], "model": "The clean cell has 234 atoms and is 10.9 × 10.9 Å in the plane. It repeats 17 Å of Si and 16 Å of amorphous HfSiO₄, with no vacuum. The cell is a periodic stack of 17 Å of Si(001), at its own r²SCAN lattice in the plane, and 16 Å of amorphous HfSiO₄, of about 5.5 g/cm³. The channel's two faces have 24 Si–O and 4 Si–H bonds, and 2 Si–Si between their own atoms. The film has just enough oxygen to close every shell. The learned potentials NEP89 and PET-MAD melted the film and cooled it over about 160 ps, with restraints that kept the faces' chosen bonds, the layers and a small dipole, and kept it from crystallising. It was chosen from several such quenches for a clean gap and a weak field in the channel, in r²SCAN. r²SCAN made and undid 24 defects in it, to let it settle, and relaxed its atoms and its period. A real interface has many local structures, and this is only one model.", "method": "Plane-wave PAW DFT in our DFT code, with waves that fade out about a cutoff of 510 eV and end at 561, the one k-point (¼, ¼, ¼) and 0.01 eV of Gaussian smearing. A model of springs sketched routes for this step, with its possible partners and the sides from which they meet. PET-MAD and another learned potential followed those, and proposed 7 routes. The meta-GGA r²SCAN took a single point at each one's top, and relaxed the ends of the lowest 5, with all atoms free in a fixed lattice. It ran a climbing-image nudged elastic band of five inner images on 2 of them, and the one with about the lowest top is given, with a preference for the named bonds and for low ends. The screened hybrid HSE06 then relaxed that route's ends and band again. The values in the double range-separated hybrid HISS and the long-range corrected hybrid LC-ωPBE are single points on HSE06's structures. The values in r²SCAN+rVV10 and the GGA RPBE are single points on r²SCAN's structures. The periodic images of each stage's fitted dipole are removed by this study's own model of layered dielectrics. Every functional's start, top and end were solved with a search for lower electronic states. This is one step at one site of one model, and another mechanism can be lower. The energies have no vibrations, tunnelling or temperature.", "known_errors": "Against 10 measured activation energies of H₂'s reaction with dangling bonds and of the H's loss, with zero-point terms, HSE06 was 0.35 eV off on average (16% of their size). That missed our marks, but beat predicting no change between like cases. The others' mean misses were: HISS 0.36 eV (17%), r²SCAN 0.39 eV (18%). At the Si and Ge of a channel, its barriers counted from H₂ in the gas were on average 0.33 eV too low (21%), and its energies to free an H atom 0.48 eV too high (18%). Some of the measured barriers count from H₂ dissolved in the oxide, which could move that first error by 0.1 eV (6%) either way. Those are all in Si, SiGe, SiC or SiO₂, and no other material's, passivant's or step's energy was checked. In 162 cases drawn at random, a wider search from another seed found a top over 0.1 eV lower in r²SCAN for 11, by up to 1.05 eV (65% of its barrier). In 124 cases, VASP's r²SCAN barrier on the same structures differed by 0.01 eV on average (0.9%). A site alone was relaxed once from the clean stack's structure, with no search for lower forms. ", "notes": ["In HSE06 and r²SCAN the start reacted as it relaxed, so it was relaxed again with Si97–O235 held apart, at about a learned potential's distance. It is no minimum, and energies that count from it depend on that distance.", "In HSE06 and r²SCAN the H that is given off ends bonded to Si95, and not as a free atom.", "In HSE06 the path passes a well of at least 0.71 eV, so it is more than one step, and only one of its tops was climbed.", "In HSE06 the path dips at least 0.71 eV under its start on that side of the top, so the barrier from that dip is higher.", "In r²SCAN the path passes a well of at least 0.76 eV, so it is more than one step, and only one of its tops was climbed.", "In r²SCAN the path dips at least 0.76 eV under its start on that side of the top, so the barrier from that dip is higher."], "conventions": "The reaction energy is the end's less the start's. Each is this route's own local minimum, with the reactants or the products side by side, and their lowest form can lie well under it. Atoms keep their numbers in the clean stack, but for added ones and the site's own H, which follow those, and z runs across the layers. Each near atom is given in one periodic image, so a bond may cross the cell's edge. An IAO charge is an atom's charge in our DFT code's intrinsic atomic orbitals.", "bonds_in_HSE06": {"broken": ["Si87–Si95", "O235–H237"], "formed": ["Si95–H237", "Si97–O235"]}, "barrier_eV": {"HSE06": 0.28, "HISS": 0.28, "LC-ωPBE": 0.1, "r²SCAN": 0.22, "r²SCAN+rVV10": 0.22, "RPBE": 0.34}, "reverse_barrier_eV": {"HSE06": 0.97, "HISS": 1.2, "LC-ωPBE": 1.33, "r²SCAN": 1.02, "r²SCAN+rVV10": 1.02, "RPBE": 0.78}, "reaction_energy_eV": {"HSE06": -0.69, "HISS": -0.92, "LC-ωPBE": -1.23, "r²SCAN": -0.81, "r²SCAN+rVV10": -0.79, "RPBE": -0.44}, "eV over the neutral dangling bond alone and H₂O in the gas": {"start": {"HSE06": 0.18, "HISS": 0.29, "LC-ωPBE": 0.6, "r²SCAN": 0.0, "r²SCAN+rVV10": -0.21, "RPBE": 0.46}, "top": {"HSE06": 0.46, "HISS": 0.57, "LC-ωPBE": 0.7, "r²SCAN": 0.22, "r²SCAN+rVV10": 0.01, "RPBE": 0.8}, "end": {"HSE06": -0.51, "HISS": -0.63, "LC-ωPBE": -0.63, "r²SCAN": -0.81, "r²SCAN+rVV10": -1.0, "RPBE": 0.02}}, "agreement_of_the_functionals": {"spread_of_the_barrier": "0.24 eV, or 86% of HSE06's barrier", "all_give_the_reaction_energy_one_sign": true}, "paths": {"HSE06": {"distance_along_it_angstrom": [0.0, 1.17, 1.65, 3.25, 4.62, 5.58, 6.6], "uncorrected_energy_eV": [0.0, -0.71, -0.64, -0.48, 0.27, -0.58, -0.72], "lengths_angstrom": {"Si87–Si95": [2.39, 2.39, 2.4, 2.4, 2.62, 2.69, 3.08], "Si95–H237": [3.26, 3.74, 3.76, 3.2, 2.01, 1.52, 1.52], "Si97–O235": [2.43, 1.7, 1.7, 1.71, 1.74, 1.64, 1.64], "O235–H237": [0.97, 1.44, 1.42, 0.97, 1.25, 2.41, 2.54]}}, "r²SCAN": {"distance_along_it_angstrom": [0.0, 1.22, 2.52, 3.38, 4.74, 5.71, 6.57], "uncorrected_energy_eV": [0.0, -0.76, -0.39, -0.43, 0.21, -0.72, -0.83], "lengths_angstrom": {"Si87–Si95": [2.39, 2.4, 2.4, 2.4, 2.61, 2.69, 3.05], "Si95–H237": [3.23, 3.72, 3.55, 3.2, 2.04, 1.53, 1.52], "Si97–O235": [2.43, 1.69, 1.79, 1.72, 1.75, 1.64, 1.65], "O235–H237": [0.98, 1.57, 1.02, 0.97, 1.24, 2.39, 2.55]}}}, "hydrogen's_vibrations_in_r²SCAN": {"moving_atoms_with_all_others_held": ["H237"], "harmonic_modes_per_cm": {"start": [623, 1171, 3440], "top": ["1203i", 800, 1022], "end": [580, 669, 1962]}, "zero_point_energy_to_add_eV": {"barrier": {"H": -0.212, "D": -0.15}, "reverse_barrier": {"H": -0.086, "D": -0.061}, "reaction_energy": {"H": -0.125, "D": -0.089}}}, "rates": {"about": "Estimates as (kT/h) exp(−barrier/kT), with any zero-point term above, and with no entropy or tunnelling. They are for atoms that already lie as at that end, so the supply of a reactant isn't in them. A barrier under 0.15 eV has none, nor has a path with no top between its ends, or an end that is held or that lies over a dip. The isotope ratio is from the harmonic partition functions of the modes above. An error of 0.1 eV is a factor of 18 at 125 °C, and of 6 at 400 °C.", "reverse at 125 °C": {"log10_per_second": {"HSE06": 1.7, "HISS": -1.2, "LC-ωPBE": -2.8, "r²SCAN": 1.1, "r²SCAN+rVV10": 1.1, "RPBE": 4.1}, "spread_in_decades": 6.9, "rate_over_that_with_D_for_every_moving_H": 2.3}, "reverse at 400 °C": {"log10_per_second": {"HSE06": 6.5, "HISS": 4.8, "LC-ωPBE": 3.8, "r²SCAN": 6.2, "r²SCAN+rVV10": 6.2, "RPBE": 8.0}, "spread_in_decades": 4.2, "rate_over_that_with_D_for_every_moving_H": 1.8}}, "electrons_in_HSE06": {"gap of Si, eV": 1.13, "start": {"iao_charges": {"O235": -0.72, "H236": 0.39, "H237": 0.4, "Si97": 0.76}, "hirshfeld_spins": {"Si97": 0.14, "Si91": 0.05, "Si82": 0.04, "Si94": 0.04}, "localised orbitals over the valence edge of Si": [{"eV": 1.2, "spin": "up", "filling": 1.0, "largest_shares": {"Si97": 0.13, "Si82": 0.04, "Si91": 0.04, "Si76": 0.04}}]}, "top": {"iao_charges": {"O235": -0.7, "H236": 0.39, "H237": 0.2, "Si97": 0.98}, "hirshfeld_spins": {"Si95": 0.14, "H237": 0.14, "Si87": 0.1, "O235": 0.09}, "localised orbitals over the valence edge of Si": [{"eV": 0.8, "spin": "up", "filling": 1.0, "largest_shares": {"H237": 0.18, "Si87": 0.12, "Si104": 0.08, "Si95": 0.08}}]}, "end": {"iao_charges": {"O235": -0.82, "H236": 0.39, "H237": -0.1, "Si97": 1.04}, "hirshfeld_spins": {"Si87": 0.4, "Si95": 0.07}}}, "ends_in_HSE06": {"start": [{"atom": "O235", "bonds_angstrom": {"H236": 0.971, "H237": 0.972}, "bond_angles_degrees": [107.6]}, {"atom": "H236", "bonds_angstrom": {"O235": 0.971}}, {"atom": "H237", "bonds_angstrom": {"O235": 0.972}}, {"atom": "Si97", "bonds_angstrom": {"O107": 1.633, "Si94": 2.265, "Si91": 2.266}, "bond_angles_degrees": [112.3, 112.6, 129.8]}], "end": [{"atom": "O235", "bonds_angstrom": {"H236": 0.963, "Si97": 1.643}, "bond_angles_degrees": [117.7]}, {"atom": "H236", "bonds_angstrom": {"O235": 0.963}}, {"atom": "H237", "bonds_angstrom": {"Si95": 1.517}}, {"atom": "Si97", "bonds_angstrom": {"O235": 1.643, "O107": 1.652, "Si91": 2.294, "Si94": 2.319}, "bond_angles_degrees": [98.6, 104.2, 108.8, 112.4, 114.9, 118.1]}]}, "near_atoms_in_HSE06_angstrom": {"start": {"H237": [0.13, 0.84, 0.76], "O235": [0.68, 0.08, 0.49], "H236": [0.81, -0.48, 1.27], "Si95": [-1.96, -0.62, -1.28], "Si97": [2.43, 1.15, -0.8], "Si104": [-1.15, -2.55, -0.07], "Si86": [-0.66, 0.75, -2.77], "O113": [-0.19, 2.78, 1.13], "Si94": [0.75, 2.33, -1.78], "O115": [-0.81, -2.54, 1.54], "Si101": [-3.57, 0.7, -0.14], "O223": [2.16, 1.26, 2.87], "O170": [1.48, -1.47, 2.77], "O154": [-0.88, 1.19, 3.35], "O112": [-3.1, 1.61, 1.15], "Si102": [-0.1, 3.76, -0.15], "O107": [3.3, 2.06, 0.24], "Hf214": [0.43, 2.55, 3.03], "Si91": [3.59, -0.63, -1.58], "Si138": [2.25, -0.23, 3.56], "Hf134": [-0.21, -2.8, 3.41], "Si87": [-3.3, -1.85, -2.83], "Hf178": [3.04, -2.94, 2.35], "O111": [4.52, -1.89, 1.34], "Si81": [2.19, 3.6, -3.07], "Si98": [4.44, 3.25, -0.12], "Si82": [4.84, 0.83, -2.94]}, "top, those over 0.1 Å from the start": {"H237": [0.0, 0.0, 0.0], "O235": [1.18, 0.14, 0.4], "H236": [1.24, 0.41, 1.35], "Si95": [-1.67, -0.48, -1.01], "Si97": [2.28, 1.02, -0.62], "O115": [-0.8, -2.66, 1.58], "O223": [1.93, 1.1, 2.82], "O170": [1.46, -1.61, 2.88], "O154": [-1.01, 1.2, 3.36], "Hf214": [0.33, 2.53, 3.03], "Si138": [2.18, -0.31, 3.6], "Si87": [-3.17, -1.75, -2.74]}, "end, those over 0.1 Å from the start": {"H237": [-0.81, 0.34, 0.21], "O235": [1.66, -0.15, 0.55], "H236": [0.75, 0.02, 0.82], "Si95": [-1.63, -0.35, -0.87], "Si97": [2.36, 0.91, -0.5], "Si94": [0.87, 2.22, -1.7], "O223": [2.09, 1.3, 2.93], "O170": [1.43, -1.52, 2.91], "O112": [-3.19, 1.71, 1.19], "Si91": [3.68, -0.56, -1.66], "Si87": [-3.31, -1.92, -2.91], "Si82": [4.94, 0.84, -3.01]}}, "other_routes_in_r²SCAN": ["Its top lies 0.16 eV over the given one's."], "run_times": ["r²SCAN relaxation in our DFT code (234 atoms): 97 s on 16 vCPUs (AMD EPYC).", "r²SCAN single point with a search for lower states in our DFT code, 4 runs (233 to 236 atoms): 182 to 1,429 s each on 16 vCPUs (AMD EPYC, Intel Xeon).", "sketches of the reaction's routes from a model of springs: 6 s on 2 vCPUs (AMD EPYC).", "searches for saddles and their ends with a learned potential, and not DFT (236 atoms): 92 s on one shared H100.", "r²SCAN single point in our DFT code, 7 runs (236 atoms): 94 to 369 s each on 16 vCPUs (AMD EPYC, Intel Xeon).", "r²SCAN relaxation of a reaction's end in our DFT code, 16 runs (233 to 236 atoms): 181 to 953 s each on 16 vCPUs (AMD EPYC, AMD EPYC 9755, Intel Xeon, Intel Xeon 6975P-C).", "search of the reaction's routes with the learned potential PET-MAD (236 atoms): 1,000 s on 16 vCPUs (AMD EPYC).", "r²SCAN elastic band in our DFT code, 2 runs (236 atoms): 3,169 to 4,237 s each on 32 vCPUs (AMD EPYC 9755).", "r²SCAN single point with a search for lower states in our DFT code (236 atoms): 17 s on one H100.", "HSE06 relaxation in our DFT code (234 atoms): 419 s on 16 vCPUs (AMD EPYC).", "HSE06 single point with a search for lower states in our DFT code (234 atoms): 46 s on one H200.", "HSE06 relaxation of a reaction's end in our DFT code, 3 runs (236 atoms): 28 to 72 s each on one H100.", "HSE06 elastic band in our DFT code (236 atoms): 320 s on one H100.", "HSE06 single point with a search for lower states in our DFT code, 3 runs (236 atoms): 44 to 66 s each on one H100.", "HSE06 relaxation of a reaction's end in our DFT code (233 atoms): 2,540 s on 16 vCPUs (Intel Xeon Platinum 8488C).", "HSE06 single point with a search for lower states in our DFT code (233 atoms): 1,477 s on 32 vCPUs (AMD EPYC 9755).", "HISS single point with a search for lower states in our DFT code, 4 runs (234 to 236 atoms): 57 to 112 s each on one H100.", "HISS single point with a search for lower states in our DFT code (233 atoms): 1,859 s on 32 vCPUs (AMD EPYC 9755).", "RPBE single point with a search for lower states in our DFT code, 5 runs (233 to 236 atoms): 123 to 322 s each on 16 vCPUs (AMD EPYC, Intel Xeon 6975P-C).", "r²SCAN+rVV10 single point with a search for lower states in our DFT code, 4 runs (233 to 236 atoms): 193 to 517 s each on 16 vCPUs (AMD EPYC, AMD EPYC 9755, Intel Xeon).", "r²SCAN+rVV10 single point with a search for lower states in our DFT code (236 atoms): 15 s on one H100.", "LC-ωPBE single point with a search for lower states in our DFT code, 3 runs (236 atoms): 93 to 230 s each on one H100.", "LC-ωPBE single point with a search for lower states in our DFT code (234 atoms): 92 s on one H200.", "LC-ωPBE single point with a search for lower states in our DFT code (233 atoms): 5,425 s on 32 vCPUs (Intel Xeon).", "r²SCAN displacements of hydrogen in our DFT code, 3 runs (236 atoms): 476 to 532 s each on 16 vCPUs (Intel Xeon, Intel Xeon 6975P-C)."]}